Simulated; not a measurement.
{"formula": "Nd10OSe14", "space_group": "I4_1/acd", "property": "a calculation that gave no result", "of": "the gap in a hybrid made for molecules, with unscreened exchange at long range", "method": {"name": "a long-range corrected hybrid, starting from the crystal as relaxed in r²SCAN+rVV10", "program": "The DFT code for the ground state", "settings": {"hybrid": "LC-wPBE"}, "in_general": "CAM-B3LYP (Yanai et al., 2004) and LC-ωPBE (Vydrov and Scuseria, 2006) lack a crystal's screening. Spin–orbit coupling and zero-point motion are left out. Allowing for those, in our tests CAM-B3LYP's gaps were 1 to 3 eV too wide in semiconductors and main-group oxides, and LC-ωPBE's 4 to 5, reaching 5 and 7 with partly filled d shells. CAM-B3LYP was within about 1 eV in alkali halides and alkaline-earth fluorides. The DFT code gives the levels and the moments. Our own scripts find the band edges, taking levels between the k-mesh's points from a like hybrid of shorter range.", "caveats": ["Our PAW files hold the 4f electrons of Nd in the core, as those of a trivalent ion, so its 4f moments and levels are left out unless a method treats that shell by name."]}, "notes": ["Its times may leave out other runs that it had begun."], "structure": {"origin_choice": 2, "cell": {"a": 15.652, "c": 20.69}, "sites": [["Nd", "16f", 0.1336, 0.3836, 0.125], ["Nd", "32g", 0.0048, 0.1209, 0.8097], ["Nd", "32g", 0.1298, 0.0271, 0.0474], ["O", "8a", 0, 0.25, 0.375], ["Se", "16e", 0.3541, 0, 0.25], ["Se", "32g", 0.0225, 0.1185, 0.5024], ["Se", "32g", 0.0386, 0.0705, 0.1717], ["Se", "32g", 0.1566, 0.0713, 0.9071]], "relaxed_in": "r²SCAN+rVV10", "starting_structure": "a measured one from the Crystallography Open Database"}, "notes_on_the_results": {"notes": ["For this cell, the quick way to the hybrid's levels needs more memory than its run had here, and the other way might outlast the hours that it's given."]}, "run_times": {"this_calculation": ["The DFT code, check of an input that wasn't run, unfinished: 12 s on 32 vCPUs (AMD EPYC)."]}}